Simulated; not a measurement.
{"formula": "Y2Co(SO4)2(TeO3)2", "space_group": "P-1", "property": "surface energy and band edges", "of": {"face": "(0 1 0)", "termination": "O, with O at 0.23 Å and OTe at 1.17 Å beneath it as cut"}, "method": {"name": "r²SCAN+U (U = 2.3 eV on Co) on a slab, with HSE06 for the band edges that are marked so", "program": "dft", "known_error": "Magnets with a gap are untested, and on ten faces of other crystals ionisation energies were on average 0.8 eV too low in r²SCAN and 0.4 eV off in HSE06, and up to 1.7 and 1.1 too low. No slab in those tests had a U."}, "notes": ["The slab was started in the crystal's magnetic order, and no other was tried at the face.", "The moments are sizes, for each element's outermost atoms, however deep those lie. Each is within a sphere whose radius is about 0.4 of its atom's shortest bond, so a change in that bond at the face changes the value by that alone.", "The cut breaks 4.9 Y–O (2.31 Å) bonds per nm², for the two new faces together.", "In the slab's middle, the orbitals that have a U started from the crystal's own filling. Near its faces they went on from a thinner slab's, which had started from that too. The free atoms were slightly shaken. The outer ions' other fillings weren't searched, and one may lie lower.", "The slab is bare and stoichiometric. A learned potential (PET-OMat) chose its cut and starting positions, from which r²SCAN+U relaxed it, with its middle held. A reconstruction may have been missed.", "The values leave out spin–orbit coupling.", "The remaining notes are on the crystal's structure and ground state.", "In our tests on oxides, the gap in r²SCAN with a U missed measured ones by 0.5 eV on average, and was about as often too wide as too narrow.", "r²SCAN+U can choose the wrong magnetic order, or give one to a crystal that really has none."], "caution": "Some of these results are doubtful; see the notes after them.", "structure": {"cell": {"a": 5.264, "b": 7.811, "c": 8.091, "alpha": 64.54, "beta": 72.82, "gamma": 85.86}, "sites": [["Y", "2i", 0.0813, 0.2517, 0.5181], ["Co", "1a", 0, 0, 0], ["Te", "2i", 0.5156, 0.2731, 0.8386], ["S", "2i", 0.2332, 0.7548, 0.7488], ["O", "2i", 0.0929, 0.5943, 0.7552], ["O", "2i", 0.1301, 0.7748, 0.929], ["O", "2i", 0.1796, 0.9254, 0.5859], ["O", "2i", 0.2498, 0.5612, 0.3963], ["O", "2i", 0.2526, 0.9228, 0.169], ["O", "2i", 0.276, 0.1942, 0.7491], ["O", "2i", 0.4789, 0.2711, 0.2865]], "relaxed_in": "r²SCAN+U (U = 2.3 eV on Co)", "starting_structure": "a calculated one from the Materials Cloud three-dimensional crystals database, as copied in the data set Massive Atomic Diversity", "slab": {"atoms": 63, "thickness_A": 21.1, "surface_cell": {"a": 5.26, "b": 8.09, "gamma": 107.2}}}, "values": {"surface_energy_J_per_m2": 0.36, "ionisation_energy_eV": 6.95, "electron_affinity_eV": 3.29, "ionisation_energy_hse06_eV": 7.46, "electron_affinity_hse06_eV": 2.72, "gap_at_face_eV": 3.66, "tensile_surface_stress_averaged_over_directions_N_per_m": 0.3, "outer_atoms_move_out_from_slab_middle_A": {"O": -0.14}, "moment_within_spheres_of_topmost_atoms_μB": {"Co": 2.61}, "their_moment_within_spheres_in_the_crystal_μB": {"Co": 2.61}}, "ground_state": {"method": "r²SCAN+U", "program": "dft", "energy_above_hull_meV_per_atom": 0, "magnetic_order": "ferromagnetic", "kind_of_order_is_decided_in_this_method": false}, "notes_on_the_results": {"notes": ["In HSE06 the crystal and the slab may have their open shells in different states, so its band edges are less sure.", "The remaining notes are on the crystal's structure and ground state.", "The magnetic order is undecided, since the lowest states are too close to rank with confidence."]}, "run_times": {"this_property": ["The learned potential PET-OMat, first guess at the structure, which DFT may not use (21 atoms): 9 s on 4 vCPUs (Intel Xeon).", "The learned potential PET-OMat, screening and relaxations of candidate slabs, 3 runs (at most 96 atoms): from 2.0 min (1 face) to 12 min (14 faces) on 16 vCPUs, summing to 21 min.", "r²SCAN+U relaxation in a fixed cell, 11 runs (spin-polarised): from 37 s (21 atoms, 48 k-points, 6 steps) to 8.5 min (126 atoms, 6 k-points, cell with vacuum, 8 steps) on 16 vCPUs, summing to 39 min.", "r²SCAN+U single point, 14 runs (spin-polarised): from 14 s (21 atoms, 48 k-points) to 3.1 min (126 atoms, 6 k-points, cell with vacuum) on 16 vCPUs (AMD EPYC), summing to 13 min.", "r²SCAN+U single point with band energies, 5 runs (spin-polarised): from 9 s (21 atoms, 24 k-points, bands at 1 k-point) to 7.7 min (126 atoms, 6 k-points, bands at 17 k-points, cell with vacuum) on 16 vCPUs (AMD EPYC), summing to 14 min.", "HSE06 single point with band energies (21 atoms, 24 k-points, bands at 5 k-points, spin-polarised): 1.7 min on 16 vCPUs (AMD EPYC).", "HSE06 single point, 2 runs (42 atoms, 6 k-points, spin-polarised, cell with vacuum): 62 min to 1.9 h each on 16 vCPUs (AMD EPYC).", "HSE06 single point, unfinished (84 atoms, 4 k-points, spin-polarised, cell with vacuum): 5.0 h on 32 vCPUs (AMD EPYC).", "Together these used 231 vCPU-hours.", "These runs were for 4 cuts of its faces together."]}}